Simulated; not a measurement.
{"material": "R-3m Bi₃Se₄(0001) on Pnnm Pd₂B(110)", "family": "joints between two conductors", "design": {"substrate": "Pd2B", "film": "Bi3Se4", "fit": 1}, "method": "One abrupt interface between two stoichiometric slabs in vacuum, at 0 K, with the film strained to the substrate. Indices are on the axes of each space group's standard setting. Each crystal was relaxed beforehand in r²SCAN+rVV10 in VASP. The learned potential PET-MAD ranked its faces and endings, and with D3 chose the arrangement, and but for magnetic metals and some other magnets set the film's thinning and inner displacements and each slab's far face, which DFT holds as they are. r²SCAN+rVV10 in our DFT code (PAW, 480 eV, dipole correction) relaxed up to 6 Å on each side of the interface, and the same atoms of each slab alone, for up to three pairs of endings. The values are those of the pair with the highest work of separation less the cost of its two cuts, which is the potential's less what the bare slabs gain in DFT.", "check_against_measurements": {"summary": "The works were compared with published values for 30 pairs. The 6 pairs of solid elements, whose values rest on estimated surface energies, were 0.27 J/m² off (root mean square), but the 24 of a metal on a carbide, nitride or boride, mostly measured as liquid drops and then raised by 28% (the median by which the solid metals' calculated surface energies exceed their liquids' measured surface tensions), were 1.3 J/m² too high on average, and their differences hardly beat predicting none (1.15 against 1.26 J/m²). The work functions of 41 faces, nearly all of elements, were 0.31 eV off, and 0.11 eV too low on average. Works between other compounds, and the distance, are unchecked. About a fifth of the library was added after this comparison: most of its magnets, ordered alloys and semimetals, every crystal of over 24 atoms, and those with Pr, Nd or a noble gas.", "properties": {"work of separation": {"bar": "missed, with an error in a change of 1.18 J/m², against a bar of 0.45 and 1.44 for predicting no change", "least_change_taken_as_resolved": "1.45 J/m²"}, "contact potential": {"bar": "missed, with an error in a change of 0.41 eV, against a bar of 0.30 and 0.82 for predicting no change", "least_change_taken_as_resolved": "0.45 eV"}}}, "warnings": ["Nothing tests how far the two crystals would react in time, or whether this interface could be grown. Other faces, endings or oxygen contents can give very different values."], "caution": "Some of these results are doubtful; see the notes after them.", "substrate": {"formula": "Pd2B", "space_group": "Pnnm", "lattice_lengths_A": [4.702, 5.133, 3.137], "face": "(110)", "cells_in_the_ending": 1, "outer_planes_before_relaxing": "Pd, Pd at 1.1 Å, B₂ at 1.4 Å, Pd at 1.7 Å", "on_the_relaxed_bare_face": "each element's outermost atom lies at a depth of 0.0 Å for Pd and 1.2 Å for B", "bare_work_function_eV": 4.41}, "film": {"formula": "Bi3Se4", "space_group": "R-3m", "lattice_lengths_A": [4.327, 4.327, 37.874], "face": "(0001)", "cells_in_the_ending": 1, "outer_planes_before_relaxing": "Se, Bi at 1.4 Å", "on_the_relaxed_bare_face": "each element's outermost atom lies at a depth of 0.0 Å for Se and 1.3 Å for Bi", "note": "The lattice lengths are the unstrained crystal's, and the bare levels the strained film's.", "bare_work_function_eV": 4.68}, "fit": "8 cells of Bi₃Se₄(0001) on 6 of Pd₂B(110), with [10-10] along [1-11], in 131.0 Å² and 200 atoms; the film is strained by +1.9% and −0.9% in the plane and −0.7% along its normal", "values": {"work_of_separation_J_per_m2": 1.14, "shortest_distance_across_A": 2.54, "contact_potential_eV": 0.26}, "standard_errors": {}, "definitions": {"work_of_separation_J_per_m2": "The energy to part the interface into two relaxed slabs, with the film still strained.", "shortest_distance_across_A": "The shortest distance between an atom of the substrate and one of the film.", "contact_potential_eV": "The film's work function less the substrate's, on the bare faces that join."}, "search": ["the learned potential PET-MAD, with D3's dispersion, relaxed 32 placings, and has a work of separation of 1.27 J/m² for this one", "Pd₂B ends, before relaxing and in one cell of its face, in Pd, Pd at 1.1 Å, B₂ at 1.4 Å, Pd at 1.7 Å", "Bi₃Se₄ ends, before relaxing and in one cell of its face, in Se, Bi at 1.4 Å"], "other_endings": [], "bonding": "shortest distance across 2.54 Å (Se–Pd, the film's atom first); contacts within 1.17 times their covalent radii and 0.7 Å of both atoms' shortest: Se–Pd 7.6 per nm² at 2.54–2.97 Å, Bi–Pd 6.1 per nm² at 2.74–3.30 Å", "structure": {"cell_A": [[3.137, 6.961, 0.0], [-15.684, 6.961, 0.0], [0.0, 0.0, 38.4]], "symbols": "Pd Pd B B Pd Pd Pd Pd B B Pd Pd Pd Pd B B Pd Pd Pd Pd B B Pd Pd Pd Pd B B Pd Pd Pd Pd B B Pd Pd Pd Pd B B Pd Pd Pd Pd B B Pd Pd Pd Pd B B Pd Pd Pd Pd B B Pd Pd Pd Pd B B Pd Pd Pd Pd B B Pd Pd Pd Pd B B Pd Pd Pd Pd B B Pd Pd Pd Pd B B Pd Pd Pd Pd B B Pd Pd Pd Pd B B Pd Pd Pd Pd B B Pd Pd Pd Pd B B Pd Pd Pd Pd B B Pd Pd Pd Pd B B Pd Pd Pd Pd B B Pd Pd Pd Pd B B Pd Pd Pd Pd B B Pd Pd Se Bi Se Bi Se Bi Se Se Bi Se Bi Se Bi Se Se Bi Se Bi Se Bi Se Se Bi Se Bi Se Bi Se Se Bi Se Bi Se Bi Se Se Bi Se Bi Se Bi Se Se Bi Se Bi Se Bi Se Se Bi Se Bi Se Bi Se", "substrate_atoms": 144, "positions_from_the_learned_potential_A": [[-12.55, 13.2, 6.69], [-10.98, 10.89, 7.67], [-12.55, 9.53, 7.91], [-10.98, 13.03, 7.97], [-10.98, 8.2, 8.25], [-12.55, 12.82, 9.4], [-12.55, 10.03, 10.03], [-10.98, 7.72, 11.1], [-12.55, 13.31, 11.43], [-10.98, 9.83, 11.42], [-10.98, 11.94, 11.74], [-12.55, 9.64, 12.81], [-12.55, 13.81, 13.49], [-10.99, 11.49, 14.53], [-12.56, 10.12, 14.87], [-14.12, 6.64, 14.87], [-10.99, 8.75, 15.2], [-12.55, 13.4, 16.26], [-12.57, 10.64, 16.92], [-11.0, 8.28, 18.04], [-12.58, 6.96, 18.33], [-11.0, 10.39, 18.28], [-11.01, 12.57, 18.62], [-12.54, 10.19, 19.68], [-12.55, 6.24, 6.69], [-7.84, 10.89, 7.67], [-9.41, 9.53, 7.91], [-10.98, 6.07, 7.97], [-7.84, 8.2, 8.25], [-12.55, 5.86, 9.4], [-9.41, 10.03, 10.03], [-7.84, 7.72, 11.1], [-12.55, 6.35, 11.43], [-7.84, 9.83, 11.42], [-10.98, 4.98, 11.74], [-9.41, 9.64, 12.81], [-12.55, 6.85, 13.49], [-7.85, 11.49, 14.53], [-9.42, 10.12, 14.87], [-10.98, 6.64, 14.87], [-7.84, 8.76, 15.21], [-12.56, 6.43, 16.26], [-9.43, 10.63, 16.91], [-7.86, 8.32, 18.08], [-9.43, 6.94, 18.33], [-7.86, 10.44, 18.27], [-11.01, 5.62, 18.67], [-9.45, 10.21, 19.64], [-9.41, 6.24, 6.69], [-7.84, 3.93, 7.67], [-6.28, 9.53, 7.91], [-7.84, 6.07, 7.97], [-4.71, 8.2, 8.25], [-9.41, 5.86, 9.4], [-6.28, 10.03, 10.03], [-4.7, 7.72, 11.1], [-9.41, 6.35, 11.43], [-4.71, 9.83, 11.42], [-7.84, 4.98, 11.74], [-6.27, 9.64, 12.81], [-9.41, 6.85, 13.49], [-7.83, 4.54, 14.54], [-6.27, 10.13, 14.86], [-7.84, 6.65, 14.88], [-4.7, 8.76, 15.19], [-9.41, 6.44, 16.26], [-6.28, 10.65, 16.9], [-4.69, 8.35, 18.03], [-6.26, 7.02, 18.33], [-7.82, 3.49, 18.27], [-7.83, 5.63, 18.59], [-6.26, 10.29, 19.6], [-6.27, 6.24, 6.69], [-4.71, 3.93, 7.67], [-3.14, 9.53, 7.91], [-4.71, 6.07, 7.97], [-1.57, 8.2, 8.25], [-6.27, 5.86, 9.4], [-6.28, 3.07, 10.03], [-1.57, 7.72, 11.1], [-6.27, 6.35, 11.43], [-4.71, 2.87, 11.42], [-4.71, 4.98, 11.74], [-3.14, 9.64, 12.81], [-6.27, 6.85, 13.49], [-4.69, 4.54, 14.53], [-6.26, 3.17, 14.87], [-4.7, 6.64, 14.87], [-1.56, 8.76, 15.22], [-6.26, 6.46, 16.27], [-6.23, 3.71, 16.93], [-1.55, 8.38, 18.08], [-3.13, 7.03, 18.32], [-4.67, 3.56, 18.34], [-4.69, 5.72, 18.76], [-6.24, 3.38, 19.67], [-0.0, 6.24, 6.69], [1.57, 3.93, 7.67], [-0.0, 2.57, 7.91], [1.57, 6.07, 7.97], [-14.12, 8.2, 8.25], [0.0, 5.86, 9.4], [-0.0, 3.07, 10.03], [-14.11, 7.72, 11.1], [-0.0, 6.35, 11.43], [-14.12, 9.83, 11.42], [1.57, 4.98, 11.74], [-0.0, 2.68, 12.81], [-0.0, 6.85, 13.49], [1.56, 4.53, 14.53], [-0.01, 3.17, 14.89], [1.56, 6.64, 14.87], [-14.12, 8.75, 15.21], [-0.0, 6.43, 16.27], [0.0, 3.69, 16.94], [-14.11, 8.34, 18.07], [0.0, 0.06, 18.31], [1.56, 3.53, 18.34], [1.58, 5.69, 18.71], [0.0, 3.4, 19.67], [-3.14, 6.24, 6.69], [-1.57, 3.93, 7.67], [-3.14, 2.57, 7.91], [-1.57, 6.07, 7.97], [-1.57, 1.24, 8.25], [-3.14, 5.86, 9.4], [-3.14, 3.07, 10.03], [-1.57, 0.76, 11.1], [-3.14, 6.35, 11.43], [-1.57, 2.87, 11.42], [-1.57, 4.98, 11.74], [-3.14, 2.68, 12.81], [-3.14, 6.85, 13.49], [-1.57, 4.54, 14.53], [-3.13, 3.17, 14.89], [-1.57, 6.65, 14.88], [-1.57, 1.8, 15.2], [-3.14, 6.45, 16.28], [-3.11, 3.73, 16.94], [-1.56, 1.4, 18.04], [0.02, 7.02, 18.3], [-1.54, 3.52, 18.35], [-1.56, 5.7, 18.7], [-3.13, 3.36, 19.68], [-1.1, 3.67, 31.71], [-2.54, 5.71, 30.33], [-0.05, 6.04, 28.37], [-1.48, 8.1, 26.75], [-2.51, 5.78, 25.22], [-0.08, 5.83, 23.05], [-1.81, 6.68, 21.13], [-12.86, 8.89, 31.71], [1.38, 3.97, 30.33], [-11.81, 11.26, 28.37], [2.44, 6.36, 26.75], [1.4, 3.99, 25.2], [-11.32, 12.1, 21.27], [1.96, 6.76, 21.41], [2.43, 6.28, 31.71], [-2.15, 1.36, 30.33], [0.35, 1.69, 28.37], [-1.09, 3.75, 26.75], [-2.15, 1.41, 25.22], [0.2, 1.53, 23.15], [-1.15, 3.53, 21.92], [-8.94, 7.15, 31.71], [-10.38, 9.19, 30.33], [-7.89, 9.52, 28.37], [-9.32, 11.58, 26.75], [-10.39, 9.34, 25.24], [-7.87, 9.82, 23.28], [-8.24, 11.98, 21.47], [-9.34, 11.5, 31.71], [-13.91, 6.58, 30.33], [-11.42, 6.91, 28.37], [-12.85, 8.97, 26.75], [-13.84, 6.64, 25.21], [-11.34, 7.35, 23.06], [-13.23, 8.55, 21.48], [-5.02, 5.41, 31.71], [-6.46, 7.45, 30.33], [-3.97, 7.78, 28.37], [-5.4, 9.84, 26.75], [-6.45, 7.56, 25.18], [-3.9, 7.56, 22.95], [-5.49, 9.62, 21.93], [-5.41, 9.76, 31.71], [-9.99, 4.84, 30.33], [-7.5, 5.17, 28.37], [-8.93, 7.23, 26.75], [-9.95, 4.99, 25.23], [-8.01, 5.53, 21.29], [-9.32, 8.34, 21.41], [-1.49, 8.02, 31.71], [-6.07, 3.1, 30.33], [-3.57, 3.43, 28.37], [-5.01, 5.49, 26.75], [-6.06, 3.18, 25.27], [-4.71, 2.44, 21.82], [-5.21, 5.55, 21.4]], "relaxed_positions_A": [[-12.55, 13.2, 6.69], [-10.98, 10.89, 7.67], [-12.55, 9.53, 7.91], [-10.98, 13.03, 7.97], [-10.98, 8.2, 8.25], [-12.55, 12.82, 9.4], [-12.55, 10.03, 10.03], [-10.98, 7.72, 11.1], [-12.55, 13.31, 11.43], [-10.98, 9.83, 11.42], [-10.98, 11.94, 11.74], [-12.55, 9.64, 12.81], [-12.55, 13.81, 13.49], [-10.99, 11.51, 14.55], [-12.55, 10.14, 14.87], [-14.12, 6.66, 14.89], [-10.98, 8.76, 15.17], [-12.55, 13.43, 16.29], [-12.56, 10.63, 16.92], [-10.98, 8.26, 18.01], [-12.57, 6.96, 18.37], [-10.98, 10.39, 18.25], [-11.0, 12.57, 18.68], [-12.5, 10.18, 19.66], [-12.55, 6.24, 6.69], [-7.84, 10.89, 7.67], [-9.41, 9.53, 7.91], [-10.98, 6.07, 7.97], [-7.84, 8.2, 8.25], [-12.55, 5.86, 9.4], [-9.41, 10.03, 10.03], [-7.84, 7.72, 11.1], [-12.55, 6.35, 11.43], [-7.84, 9.83, 11.42], [-10.98, 4.98, 11.74], [-9.41, 9.64, 12.81], [-12.55, 6.85, 13.49], [-7.84, 11.52, 14.54], [-9.41, 10.14, 14.86], [-10.98, 6.65, 14.88], [-7.84, 8.77, 15.21], [-12.56, 6.47, 16.28], [-9.41, 10.64, 16.91], [-7.84, 8.31, 18.07], [-9.41, 6.94, 18.36], [-7.84, 10.42, 18.27], [-11.0, 5.59, 18.67], [-9.46, 10.2, 19.65], [-9.41, 6.24, 6.69], [-7.84, 3.93, 7.67], [-6.28, 9.53, 7.91], [-7.84, 6.07, 7.97], [-4.71, 8.2, 8.25], [-9.41, 5.86, 9.4], [-6.28, 10.03, 10.03], [-4.7, 7.72, 11.1], [-9.41, 6.35, 11.43], [-4.71, 9.83, 11.42], [-7.84, 4.98, 11.74], [-6.27, 9.64, 12.81], [-9.41, 6.85, 13.49], [-7.84, 4.56, 14.56], [-6.27, 10.14, 14.86], [-7.84, 6.66, 14.89], [-4.7, 8.77, 15.16], [-9.41, 6.48, 16.27], [-6.27, 10.64, 16.9], [-4.69, 8.34, 18.0], [-6.25, 7.01, 18.38], [-7.83, 3.47, 18.28], [-7.82, 5.61, 18.63], [-6.27, 10.28, 19.63], [-6.27, 6.24, 6.69], [-4.71, 3.93, 7.67], [-3.14, 9.53, 7.91], [-4.71, 6.07, 7.97], [-1.57, 8.2, 8.25], [-6.27, 5.86, 9.4], [-6.28, 3.07, 10.03], [-1.57, 7.72, 11.1], [-6.27, 6.35, 11.43], [-4.71, 2.87, 11.42], [-4.71, 4.98, 11.74], [-3.14, 9.64, 12.81], [-6.27, 6.85, 13.49], [-4.7, 4.56, 14.54], [-6.26, 3.18, 14.87], [-4.7, 6.65, 14.88], [-1.56, 8.77, 15.2], [-6.26, 6.49, 16.3], [-6.25, 3.71, 16.92], [-1.56, 8.38, 18.04], [-3.12, 7.04, 18.34], [-4.68, 3.56, 18.33], [-4.67, 5.69, 18.78], [-6.24, 3.33, 19.67], [-0.0, 6.24, 6.69], [1.57, 3.93, 7.67], [-0.0, 2.57, 7.91], [1.57, 6.07, 7.97], [-14.12, 8.2, 8.25], [0.0, 5.86, 9.4], [-0.0, 3.07, 10.03], [-14.11, 7.72, 11.1], [-0.0, 6.35, 11.43], [-14.12, 9.83, 11.42], [1.57, 4.98, 11.74], [0.0, 2.68, 12.81], [0.0, 6.85, 13.49], [1.57, 4.55, 14.55], [0.0, 3.18, 14.87], [1.57, 6.65, 14.88], [-14.12, 8.76, 15.2], [-0.0, 6.47, 16.29], [0.02, 3.67, 16.92], [-14.11, 8.33, 18.09], [0.01, 0.04, 18.36], [1.56, 3.52, 18.33], [1.57, 5.66, 18.72], [-0.01, 3.39, 19.66], [-3.14, 6.24, 6.69], [-1.57, 3.93, 7.67], [-3.14, 2.57, 7.91], [-1.57, 6.07, 7.97], [-1.57, 1.24, 8.25], [-3.14, 5.86, 9.4], [-3.14, 3.07, 10.03], [-1.57, 0.76, 11.1], [-3.14, 6.35, 11.43], [-1.57, 2.87, 11.42], [-1.57, 4.98, 11.74], [-3.14, 2.68, 12.81], [-3.14, 6.85, 13.49], [-1.56, 4.56, 14.56], [-3.13, 3.19, 14.88], [-1.57, 6.67, 14.88], [-1.57, 1.8, 15.17], [-3.13, 6.49, 16.29], [-3.12, 3.72, 16.93], [-1.54, 1.39, 18.01], [0.02, 7.04, 18.33], [-1.54, 3.54, 18.31], [-1.55, 5.69, 18.7], [-3.12, 3.31, 19.66], [-1.11, 3.64, 31.76], [-2.55, 5.67, 30.38], [-0.06, 6.01, 28.42], [-1.49, 8.06, 26.79], [-2.52, 5.77, 25.24], [-0.08, 5.74, 23.14], [-1.76, 6.78, 21.25], [-12.87, 8.86, 31.76], [1.37, 3.93, 30.38], [-11.82, 11.23, 28.42], [2.43, 6.32, 26.79], [1.37, 3.94, 25.24], [-11.18, 11.97, 21.36], [2.0, 6.54, 21.5], [2.42, 6.25, 31.76], [-2.16, 1.32, 30.38], [0.34, 1.66, 28.42], [-1.1, 3.71, 26.79], [-2.16, 1.35, 25.21], [0.13, 1.46, 23.17], [-1.18, 3.48, 21.9], [-8.95, 7.12, 31.76], [-10.39, 9.15, 30.38], [-7.9, 9.49, 28.42], [-9.33, 11.54, 26.79], [-10.39, 9.3, 25.26], [-7.77, 9.8, 23.33], [-8.16, 11.96, 21.49], [-9.34, 11.47, 31.76], [-13.92, 6.54, 30.38], [-11.43, 6.88, 28.42], [-12.86, 8.93, 26.79], [-13.84, 6.64, 25.22], [-11.35, 7.4, 23.09], [-13.19, 8.8, 21.69], [-5.03, 5.38, 31.76], [-6.47, 7.41, 30.38], [-3.98, 7.75, 28.42], [-5.41, 9.8, 26.79], [-6.43, 7.56, 25.17], [-3.84, 7.55, 23.04], [-5.39, 9.67, 21.96], [-5.42, 9.73, 31.76], [-10.0, 4.8, 30.38], [-7.51, 5.14, 28.42], [-8.94, 7.19, 26.79], [-9.97, 4.99, 25.26], [-7.97, 5.58, 21.36], [-9.29, 8.35, 21.46], [-1.5, 7.99, 31.76], [-6.08, 3.06, 30.38], [-3.58, 3.4, 28.42], [-5.02, 5.45, 26.79], [-6.07, 3.16, 25.31], [-4.71, 2.57, 21.9], [-5.18, 5.64, 21.44]], "largest_force_eV_per_A": 0.05}, "notes_on_the_results": {"warnings": ["The joined cell has rearranged, moving an atom of Bi in Bi₃Se₄ by 2.1 Å, and another search could end elsewhere.", "The crystals have begun to react or mix, and the values include that. These atoms have lost at least half of their shortest bonds to their own crystal, and are bonded to the other: 2 Bi of Bi₃Se₄ (from Se to Pd)."]}, "run_times": ["structure search with the learned potential PET-MAD and D3 (200 atoms): 342 s on 16 vCPUs (AMD EPYC).", "r²SCAN+rVV10 relaxation of a slab in our DFT code, 3 runs (56 to 200 atoms): 83 to 905 s each on 16 vCPUs (AMD EPYC, Intel Xeon).", "r²SCAN+rVV10 single point of a slab in our DFT code, 3 runs (56 to 200 atoms): 62 to 530 s each on 16 vCPUs (AMD EPYC)."]}